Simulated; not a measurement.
{"formula": "HgBeSe2", "space_group": "Pna2_1", "property": "point defect", "of": {"defect": "Se vacancy", "site": ["Se", "4a", 0.1103, 0.1527, 0.5978]}, "method": {"name": "DD-RSH-CAM supercell at one k-point, with the atoms held where r²SCAN left them after a search in PBEsol, and corrected for its size", "program": "VASP 6.6.1, with our DFT code for the band gap and the permittivities, and pydefect 0.10.1 for the correction", "known_error": "Seven anion vacancies' levels were 0.2 eV from measured ones on average."}, "notes": ["VASP then ran DD-RSH-CAM on six of the defect's structures and on the perfect cell, with the atoms held. Those are the states that were stable in r²SCAN or might become so, and the hybrid hasn't tested any other charge. The valence-band top is the perfect cell's highest level, moved by r²SCAN's step from its k-point to the true top, and the gap of 2.2 eV is DD-RSH-CAM's by our DFT code. These values leave out spin–orbit coupling, which narrows the ground state's gap by 0.10 eV. DD-RSH-CAM's share of exact exchange falls from 100% at short range to 13% at long range, which is the inverse of the crystal's electronic permittivity, and is half way between at 0.4 Å.", "The remaining notes are on the crystal's structure and ground state.", "The gap in r²SCAN is typically 20 to 30% too narrow, by our tests.", "With spin–orbit coupling a gap in r²SCAN is usually too narrow, so it needn't be nearer the real one than the gap without."], "caution": "Some of these results are doubtful; see the notes after them.", "values": {"host_band_gap_eV": 2.24, "stable_charges": [2, 0, -2], "further_charges_may_be_stable": true, "transition_levels": [{"charges": "+2/0", "above_valence_band_eV": 1.16, "below_conduction_band_eV": 1.08}, {"charges": "0/-2", "above_valence_band_eV": 2.04, "below_conduction_band_eV": 0.2}]}, "structure": {"cell": {"a": 6.797, "b": 8.027, "c": 6.567}, "sites": [["Hg", "4a", 0.0879, 0.1249, 0], ["Be", "4a", 0.0712, 0.6256, 0.0068], ["Se", "4a", 0.0536, 0.5962, 0.6653], ["Se", "4a", 0.1103, 0.1527, 0.5978]], "relaxed_in": "r²SCAN", "starting_structure": "a calculated one from the Alexandria database"}, "ground_state": {"method": "r²SCAN", "program": "our DFT code", "energy_above_hull_meV_per_atom": 30, "magnetic_order": "none"}, "notes_on_the_results": {"notes": ["Charges from +2 to −2 were calculated, in a supercell of 48 atoms whose images lie 9.5 Å apart. There, at one mean-value k-point, away from Γ, VASP relaxed 17 defect structures with PBEsol, and then, with r²SCAN, the best at each charge that the defect held. A relaxation stops, often at its first step in the second functional, once it is predicted to gain under 4 meV more in the first or 8 meV in the second, and that gain is counted. One that runs out of steps may have up to 50 meV left. The size correction (after Kumagai and Oba) uses a static permittivity of 13.3 to 14.6 by axis. Of two sites it is on the one that is lowest at a charge of +2, by 0.01 eV in PBEsol. Its other charges were started only there, and on another site its levels may differ.", "As the Fermi level rises through the gap, the defect's charge goes from +2 to 0, then −2. (+2/0) lies 1.16 eV above the valence-band top and 1.08 eV below the conduction-band bottom. It takes more than one electron at once (negative U), and there the charge +1 lies 0.53 eV higher. (0/−2) lies 2.04 eV above the valence-band top and 0.20 eV below the conduction-band bottom. It takes more than one electron at once, but there the charge −1 lies 0.09 eV higher, so near that a negative U isn't shown.", "Counting from the valence-band top, the study from r²SCAN's energies, in HSE06's gap of 1.9 eV, has (+2/0) at 0.73 eV; (0/−2) at 1.65 eV. That puts (+2/0) 1.19 eV and (0/−2) 0.27 eV below HSE06's conduction-band bottom.", "At a charge of +2, its 2 nearest Be (at first 2.25 Å away) move about 0.6 Å outwards, and its 2 nearest Hg (at first 2.66 to 2.68 Å away) move about 0.55 Å outwards. At a charge of 0, one Hg atom nearby moves 2.2 Å, into the empty site, and then has 2 Be at 2.76 to 2.80 Å and 1 Hg at 3.20 Å. At a charge of −2, one Hg atom nearby moves 1.8 Å towards the site, and then has 2 Be at 2.51 to 3.21 Å and 2 Hg at 2.97 to 3.32 Å, while one other Hg atom moves 1.6 Å towards the site.", "That near the conduction-band bottom, and at so high a charge, (0/−2) may not lie in the gap at all, given the error of the correction for the cell's size.", "At a charge of 0 it has in effect become Hg on Se's site beside a vacancy of Hg. No barrier to that change was calculated, so a plain vacancy may persist, with other levels. Only the nearest neighbours are listed, so longer bonds may be left out."]}, "run_times": {"this_property": ["Our DFT code, r²SCAN DFPT permittivity and Born charges with their ground state (16 atoms, 72 k-points, further k-points of its own for the field's response): 77 s on 16 vCPUs (AMD EPYC).", "Our DFT code, RPA@r²SCAN dielectric matrix at one q-point with its ground state (16 atoms, 2 k-points, 1,495 empty bands, 150 eV screening cutoff): 49 s on 16 vCPUs (AMD EPYC).", "Our DFT code, DD-RSH-CAM single point (16 atoms, 54 k-points): 5.2 min on 16 vCPUs (AMD EPYC).", "Our DFT code, r²SCAN single point (16 atoms, 36 k-points): 16 s on 4 vCPUs (AMD EPYC).", "Our DFT code, HSE06 single point (16 atoms, 54 k-points): 5.3 min on 16 vCPUs (Intel Xeon).", "Our DFT code, r²SCAN single point with band energies (16 atoms, 54 k-points, bands at 4 k-points): 27 s on 4 vCPUs (AMD EPYC).", "Our DFT code, r²SCAN DFPT Γ-point phonons, permittivity and Born charges with their ground state (16 atoms, 72 k-points, further k-points of its own for the field's response): 3.0 min on 16 vCPUs (AMD EPYC).", "pydefect, finite-size charge corrections, 29 runs: 2 to 4 s each on 4 vCPUs, summing to 69 s.", "Its runs, timed or not, include those on the perfect crystal, and the semilocal search for the defect's structures."]}}